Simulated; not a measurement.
{"material": "amorphous Ge₂₅Sb₉Se₆₁Te₅", "family": "selector and phase-change alloys", "design": {"base": "Se", "second": "Ge", "second_percent": 25, "third": "Sb", "third_percent": 9, "fourth": "Te", "fourth_percent": 5}, "nominal_atomic_percent": {"Ge": 25.0, "Sb": 9.0, "Se": 61.0, "Te": 5.0}, "method": "One cell of this glass, which learned potentials quenched from the melt and DFT then relaxed. One cell's values scatter about the glass's. The melts were cooled under a load, which was chosen to bring six trial glasses near their measured densities. So fast a quench leaves more disorder than a real glass has, and the composition may really crystallise or unmix. VASP then calculated the cells in r²SCAN+rVV10 at one k-point, without spin. A cell counts as relaxed if no force is over 0.15 eV/Å. A learned potential proposes how the ions follow a strain or a field, and directions in which it slides are pinned. That can leave one cell's modulus a fifth too high. The moduli are Voigt's averages, an upper bound. Neighbours are counted within 0.4 Å of the sum of their covalent radii but not across four-membered rings, and their means are over the atoms. The mean bond length averages each kind of bond's median. The formation energy is from the elements' crystals and molecules, whose runs had their own cutoff and k-meshes, with no correction. The electrons' responses are plain r²SCAN's. The spectrum is of independent electrons on a finer mesh, with the empty bands raised by HSE06's shift. Tauc's line is fitted where α is 100,000 to 400,000 per cm. The index is at 1550 nm, from that spectrum alone. The index leaves out the defects' absorption, below the Tauc gap or under 0.25 eV in r²SCAN. A nearly gapless cell's index can be a fifth from the others'.", "check_against_measurements": {"summary": "Against measurements on chalcogenide films and glasses, this method's mean error, and its root-mean-square error in a change, were: density 3% low and 4% (32 cases, and 1 with no value); Young's modulus 14% low and 20% (32 cases); index 7% high and 11% (18 cases); dielectric constant κ 4% high and 24% (8 cases, and 2 with no value); Tauc gap 22% low and 29% (27 cases). Over amorphous materials of all sorts, they were 1% high and 2% for 50 bond lengths, and 1% high and 13% for 53 coordination numbers. Between like materials the Tauc gap did no better than predicting no change. There were too few cases to judge dielectric constant κ. No formation energy or thermal conductivity was compared.", "properties": {"density": {"bar": "met", "least_change_taken_as_resolved": "10%"}, "Young's modulus": {"bar": "missed, with an error in a change of 20%, against a bar of 13% and 44% for predicting no change", "least_change_taken_as_resolved": "22%"}, "refractive index": {"bar": "missed, with an error in a change of 11%, against a bar of 3.5% and 22% for predicting no change", "least_change_taken_as_resolved": "13%"}, "mean bond length": {"bar": "missed, with an error in a change of 2.7% among films, against a bar of 2% and 22% for predicting no change", "least_change_taken_as_resolved": "4%"}, "mean coordination number": {"bar": "missed, with an error in a change of 13% (15% among films), against a bar of 10% and 69% for predicting no change", "least_change_taken_as_resolved": "17%"}}, "failed": {"Tauc gap, between like materials": "an error in a change of 29%, against a bar of 9% and 24% for predicting no change"}}, "atoms_in_the_cell": {"Ge": 25, "Sb": 8, "Se": 60, "Te": 5}, "density_g_per_cm3": 4.507, "youngs_modulus_gpa": 16.246, "mean_coordination": 2.612, "mean_bond_length_angstrom": 2.445, "formation_energy_ev_per_atom": -0.185, "bulk_modulus_gpa": 11.847, "shear_modulus_gpa": 6.389, "failures": [], "structure_from_the_learned_potential": {"cubic_cell_side_angstrom": 14.387, "positions_angstrom": {"Ge": [[13.052, 5.919, 8.833], [6.399, 9.823, 5.108], [5.988, 5.987, 4.941], [8.476, 13.937, 1.879], [5.105, 3.541, 6.612], [0.949, 3.976, 2.981], [12.16, 9.671, 1.142], [7.47, 1.102, 7.846], [6.558, 7.16, 2.035], [3.366, 11.524, 4.304], [1.989, 0.066, 10.789], [3.628, 13.426, 1.269], [11.866, 4.2, 4.312], [2.092, 0.42, 3.493], [8.359, 10.347, 2.038], [4.179, 12.649, 11.995], [1.466, 5.314, 14.018], [13.708, 7.539, 13.043], [8.508, 4.161, 12.999], [1.337, 8.382, 8.352], [7.821, 1.77, 11.24], [9.435, 2.802, 1.891], [11.074, 9.005, 10.071], [4.62, 6.717, 13.064], [10.582, 13.66, 7.874]], "Sb": [[0.223, 11.643, 2.407], [1.756, 4.953, 7.431], [11.196, 12.179, 4.325], [13.528, 11.176, 10.024], [6.908, 13.054, 8.83], [8.611, 8.145, 7.543], [12.828, 1.43, 9.774], [13.437, 6.786, 2.554]], "Se": [[12.009, 10.068, 8.195], [8.957, 11.981, 7.665], [13.048, 9.427, 3.369], [3.223, 6.984, 8.257], [1.304, 2.309, 4.664], [5.299, 5.663, 0.738], [13.939, 7.317, 7.13], [6.26, 1.614, 5.87], [1.799, 12.461, 12.128], [8.633, 9.723, 4.354], [11.37, 4.571, 7.851], [6.279, 9.192, 7.367], [11.172, 1.452, 0.976], [3.496, 3.127, 8.262], [12.839, 13.476, 2.823], [10.368, 11.203, 1.159], [9.294, 13.93, 4.095], [1.17, 6.027, 4.059], [11.765, 10.4, 11.829], [9.82, 14.252, 14.311], [2.248, 3.545, 1.086], [12.395, 13.265, 6.434], [6.83, 2.781, 9.361], [6.129, 6.45, 11.21], [13.699, 5.002, 13.204], [9.38, 4.851, 0.711], [13.84, 10.895, 0.007], [1.758, 13.107, 5.102], [1.774, 10.459, 7.267], [13.033, 3.785, 2.247], [8.698, 8.959, 9.948], [11.58, 6.523, 4.425], [1.548, 1.918, 12.185], [11.62, 7.612, 0.223], [9.944, 2.737, 11.726], [5.543, 12.031, 5.091], [11.367, 13.682, 10.119], [8.283, 6.373, 12.081], [4.251, 4.443, 4.559], [1.389, 7.512, 0.487], [9.762, 1.419, 7.33], [5.048, 8.143, 3.827], [3.567, 11.112, 1.946], [7.854, 5.854, 3.519], [4.311, 14.353, 10.32], [0.422, 4.587, 9.673], [3.056, 5.134, 12.268], [6.559, 5.447, 7.166], [1.297, 14.147, 1.289], [4.914, 14.045, 13.826], [11.789, 6.791, 10.653], [0.818, 9.116, 10.494], [7.651, 8.611, 0.588], [7.359, 1.663, 1.966], [2.417, 9.522, 5.165], [6.97, 12.16, 1.388], [9.774, 3.128, 4.212], [4.386, 0.511, 2.971], [6.569, 2.82, 12.974], [7.783, 13.771, 11.21]], "Te": [[5.429, 10.443, 11.612], [13.007, 3.204, 6.447], [3.54, 9.075, 13.316], [0.675, 0.157, 8.59], [13.561, 1.096, 12.485]]}}, "structure_relaxed_by_dft": {"cubic_cell_side_angstrom": 14.437, "positions_angstrom": {"Ge": [[13.175, 5.894, 8.88], [6.366, 9.873, 4.758], [5.826, 6.428, 5.386], [8.511, 13.956, 1.955], [5.242, 3.657, 6.869], [0.895, 4.001, 3.03], [12.177, 9.721, 1.011], [7.551, 1.07, 7.972], [6.569, 7.274, 2.056], [3.389, 11.611, 4.26], [1.998, 0.08, 10.84], [3.564, 13.577, 1.206], [11.843, 4.279, 4.312], [2.004, 0.452, 3.479], [8.413, 10.384, 1.821], [4.161, 12.648, 12.002], [1.519, 5.359, 14.115], [13.839, 7.596, 13.099], [8.557, 4.082, 13.144], [1.356, 8.444, 8.353], [7.905, 1.602, 11.449], [9.387, 2.832, 1.998], [11.046, 8.881, 9.92], [4.69, 6.729, 13.15], [10.666, 13.691, 7.968]], "Sb": [[0.22, 11.675, 2.323], [1.956, 4.94, 7.574], [11.255, 12.217, 4.429], [13.452, 11.149, 9.97], [7.001, 13.045, 8.921], [8.551, 7.71, 7.262], [12.865, 1.533, 9.796], [13.459, 6.826, 2.533]], "Se": [[12.071, 9.966, 8.09], [9.082, 11.952, 7.869], [13.062, 9.479, 3.255], [3.25, 7.063, 8.436], [1.168, 2.289, 4.688], [5.328, 5.721, 0.771], [14.101, 7.232, 7.138], [6.202, 1.633, 6.09], [1.767, 12.513, 12.157], [8.646, 9.884, 4.142], [11.413, 4.654, 7.882], [6.394, 9.074, 7.012], [11.147, 1.511, 1.057], [3.802, 3.435, 8.726], [12.853, 13.481, 2.847], [10.425, 11.297, 1.012], [9.379, 14.004, 4.151], [1.097, 6.052, 4.107], [11.564, 10.382, 11.669], [9.796, 14.385, 14.424], [2.24, 3.583, 1.152], [12.488, 13.312, 6.508], [6.994, 2.681, 9.581], [6.181, 6.352, 11.281], [13.794, 5.066, 13.297], [9.27, 4.881, 0.825], [13.868, 10.96, 14.335], [1.74, 13.146, 5.063], [1.723, 10.502, 7.2], [13.037, 3.829, 2.258], [8.685, 8.616, 9.678], [11.559, 6.604, 4.356], [1.584, 1.947, 12.241], [11.678, 7.639, 0.116], [10.029, 2.594, 11.944], [5.555, 12.09, 5.093], [11.425, 13.813, 10.217], [8.35, 6.241, 12.086], [4.17, 4.537, 5.007], [1.474, 7.56, 0.542], [9.814, 1.354, 7.315], [4.941, 8.564, 3.316], [3.564, 11.276, 1.867], [7.647, 6.062, 3.731], [4.302, 14.317, 10.29], [0.449, 4.539, 9.752], [3.103, 5.146, 12.364], [7.289, 5.174, 7.102], [1.195, 14.235, 1.27], [4.846, 14.143, 13.796], [11.964, 6.801, 10.72], [0.764, 9.17, 10.489], [7.792, 8.548, 0.483], [7.356, 1.612, 2.139], [2.462, 9.579, 5.115], [6.988, 12.224, 1.336], [9.76, 3.2, 4.296], [4.287, 0.637, 2.911], [6.622, 2.734, 13.119], [7.747, 13.658, 11.387]], "Te": [[5.473, 10.474, 11.673], [12.999, 3.273, 6.425], [3.539, 9.075, 13.336], [0.659, 0.215, 8.653], [13.623, 1.216, 12.516]]}}, "run_times": ["melt and quench on a learned NEP in LAMMPS, and an anneal on PET-MAD-S 1.6, 6 runs (98 to 102 atoms): 787 to 968 s each on 4 vCPUs (AMD EPYC, Intel Xeon).", "r²SCAN+rVV10 relaxation in VASP, 6 runs (98 to 102 atoms): 492 to 1,475 s each on 16 vCPUs (AMD EPYC, Intel Xeon).", "r²SCAN response to a field in VASP, 4 runs (98 to 102 atoms): 1,238 to 4,480 s each on 16 vCPUs (AMD EPYC, Intel Xeon).", "r²SCAN+rVV10 force constants in VASP, 4 runs (98 to 102 atoms): 678 to 826 s each on 16 vCPUs (AMD EPYC).", "r²SCAN+rVV10 elastic constants in VASP, 6 runs (98 to 102 atoms): 707 to 1,799 s each on 16 vCPUs (AMD EPYC, Intel Xeon).", "HSE06 levels in VASP, 4 runs (98 to 102 atoms): 159 to 400 s each on 16 vCPUs (AMD EPYC, Intel Xeon).", "r²SCAN optical spectrum in VASP, 4 runs (98 to 102 atoms): 576 to 636 s each on 16 vCPUs (AMD EPYC)."]}